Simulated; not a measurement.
{"formula": "GeTe", "space_group": "R-3m", "property": "one free layer's structure and bands, and the energy to peel it off the crystal", "method": {"name": "r²SCAN+rVV10, with HSE06 for the gap that is marked so", "program": "dft", "known_error": "In our tests its exfoliation energies lay within the wide scatter of measurements for three crystals and 35% under the one measurement for a fourth, the gaps of 11 monolayers were on average a fifth narrower than tunnelling spectra give on a substrate (which itself narrows them), and the ionisation energies of three dichalcogenides were within 0.15 eV of the usual values on a substrate, so that with the narrow gaps their affinities came out 0.4 to 0.6 eV too large, while wide-gap BN's ionisation energy was 1.5 eV too small. Those tests were all without HSE06."}, "notes": ["Those differ slightly, which adds to the error of any difference between the runs, and can by itself fail a check.", "Energies are for each Å² that the layer has in the crystal.", "The layer is polar, so its ionisation energies and affinities are for its lower face and then its upper one, by the heights in its structure.", "The layer's other figures leave out spin–orbit coupling.", "The layer was relaxed with about 14 Å of vacuum between its images, keeping its symmetry, and wasn't tested for distortions or unstable vibrations. Its cell is converged to about 0.3% by its stress, with any steps made between relaxations in fixed cells.", "The space group and the ground state are the bulk crystal's, as are the sizes of the errors in the later notes, though their warnings about the method hold for the layer too."], "caution": "Some of these results are doubtful; see the notes after them.", "structure": {"free_layer": {"layer_group_in_its_standard_setting": "p3m1", "cell": {"a": 3.892, "b": 3.892, "gamma": 120.0}, "columns": ["element", "x", "y", "height_Å"], "atoms": [["Ge", 0.0, 0.0, 0.773], ["Te", 0.3333, 0.6667, -0.773]], "relaxed_in": "r²SCAN+rVV10"}, "bulk_crystal": {"cell": {"a": 4.016, "c": 24.468}, "sites": [["Ge", "6c", 0, 0, 0.1293], ["Te", "6c", 0, 0, 0.4023]], "relaxed_in": "r²SCAN+rVV10", "starting_structure": "a calculated one from the Alexandria database"}}, "values": {"exfoliation_energy_meV_per_Å2": 29.8, "exfoliation_energy_meV_per_atom": 208, "exfoliation_energy_from_a_better_stacking_meV_per_Å2": 30.2, "layer_band_gap_eV": 2.04, "layer_gap_is_direct": false, "layer_least_direct_gap_eV": 2.45, "layer_valence_top_at": "Γ", "layer_conduction_bottom_at": "a point 0.6 of the way from Γ to M", "layer_band_gap_hse06_eV": 2.35, "layer_band_gap_with_spin_orbit_eV": 1.74, "layer_ionisation_energy_eV": [5.52, 5.46], "layer_electron_affinity_eV": [3.48, 3.42], "layer_step_in_vacuum_level_eV": 0.06, "layer_magnetic_order": "none", "layer_thickness_between_outermost_nuclei_Å": 1.55, "layer_strain_when_freed_percent": -3.1, "layer_spacing_in_the_crystal_Å": 4.08, "shortest_contact_between_layers_Å": 2.95}, "ground_state": {"method": "r²SCAN+rVV10", "program": "dft", "energy_above_hull_meV_per_atom": 0, "magnetic_order": "none"}, "notes_on_the_results": {"notes": ["By an estimate from runs of rigid layers, the crystal would gain 0.4 meV/Å² by sliding its layers to another stacking.", "Where the edges lie is less sure than the gap, since other valleys may come close.", "In HSE06, by the DFT code, at the same positions and without spin–orbit coupling or a dipole correction, the layer's gap is 2.35 eV, indirect by 0.46 eV. The crystal's gap in HSE06 is zero.", "In the DFT code's r²SCAN+rVV10, with no dipole correction, the layer's gap is 1.74 eV with spin–orbit coupling and 2.04 eV without.", "The shortest contact between the crystal's layers is Ge–Ge, which may be partly a chemical bond, unlike those in the van der Waals crystals of our tests.", "The remaining notes are on the crystal's structure and ground state.", "The ground state's bands, in r²SCAN+rVV10, touch or overlap only slightly, and that functional can close a real gap."]}, "run_times": {"this_property": ["r²SCAN+rVV10 single point, 11 runs: from 6 s (2 atoms, 36 k-points, cell with vacuum) to 35 s (4 atoms, 1,568 k-points) on 4 vCPUs (AMD EPYC), summing to 4.4 min.", "r²SCAN+rVV10 single point, 2 runs (4 atoms, 1,568 k-points): 19 to 20 s each on 16 vCPUs (AMD EPYC).", "r²SCAN+rVV10 relaxation in a fixed cell, 4 runs (2 atoms, 196 k-points, cell with vacuum): from 9 s (4 steps) to 11 s (5 steps) on 4 vCPUs (AMD EPYC), summing to 42 s.", "r²SCAN+rVV10 single point with band energies, 6 runs (2 atoms, 36 k-points, cell with vacuum): from 7 s (bands at 21 k-points) to 13 s (bands at 56 k-points) on 4 vCPUs (AMD EPYC), summing to 59 s.", "HSE06 single point with band energies (2 atoms, 72 k-points, bands at 4 k-points, cell with vacuum): 15 s on 16 vCPUs (AMD EPYC).", "HSE06 single point with band energies (4 atoms, 196 k-points, bands at 3 k-points): 56 s on 16 vCPUs (AMD EPYC).", "r²SCAN+rVV10+SOC single point with band energies (2 atoms, 36 k-points, bands at 11 k-points, cell with vacuum): 11 s on 4 vCPUs (AMD EPYC).", "r²SCAN+rVV10+SOC single point with band energies (2 atoms, 36 k-points, with a search for the band edges over many further k-points, cell with vacuum): 9 s on 16 vCPUs (AMD EPYC).", "Together these used 57 vCPU-minutes."]}}